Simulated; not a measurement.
{"formula": "BeZnSn2As4", "space_group": "I-42m", "property": "surface energy and band edges", "of": {"face": "(1 1 4)", "terminations": ["As, with As at 0.13 Å and BeZn at 0.24 Å beneath it as cut", "2 As, with 2 Sn at 0.17 Å beneath it as cut"]}, "method": {"name": "r²SCAN on a slab", "program": "dft"}, "notes": ["The cut breaks 3.7 Be–As (2.28 Å), 3.7 Zn–As (2.47 Å) and 2.5 Sn–As (2.62 Å) bonds per nm², for the two new faces together.", "The slab's two sides differ, so its energy and stress are their means, and any pair of numbers is in the order of the terminations.", "The slab is bare and stoichiometric. A learned potential (PET-OMat) chose its cut.", "The values leave out spin–orbit coupling.", "The remaining notes are on the crystal's structure and ground state.", "With spin–orbit coupling a gap in r²SCAN is usually too narrow, so it needn't be nearer the real one than the gap without."], "caution": "Some of these results are doubtful; see the notes after them.", "values": {"mean_surface_energy_J_per_m2": null, "ionisation_energy_eV": null, "electron_affinity_eV": null}, "structure": {"cell": {"a": 5.781, "c": 11.359}, "sites": [["Be", "2a", 0, 0, 0], ["Zn", "2b", 0, 0, 0.5], ["Sn", "4d", 0, 0.5, 0.25], ["As", "8i", 0.2364, 0.2364, 0.1066]], "relaxed_in": "r²SCAN", "starting_structure": "a calculated one from the Alexandria database", "slab": {"atoms": 64, "thickness_A": 18.7, "surface_cell": {"a": 8.18, "b": 10.76, "gamma": 67.7}}}, "ground_state": {"method": "r²SCAN", "program": "dft", "energy_above_hull_meV_per_atom": 4, "magnetic_order": "none"}, "notes_on_the_results": {"notes": ["As cut, the slab has an electric field inside, from a polar cut or from charge that passes between its sides, and it wasn't relaxed. Another termination of this face needn't have one. Such a field tilts a slab's levels, and makes its energy depend on its thickness. So its figures are unreliable, and none is given as a value.", "The remaining notes are on the crystal's structure and ground state.", "In r²SCAN, a gap as narrow as this crystal's is often half the real one, or less."], "on_the_method": {"known_error": "None applies, since it gives no value."}}, "run_times": {"this_property": ["The learned potential PET-OMat, first guess at the structure, which DFT may not use (8 atoms): 10 s on 4 vCPUs (Intel Xeon).", "The learned potential PET-OMat, screening and relaxations of candidate slabs, 4 runs (at most 128 atoms): from 54 s (1 face) to 4.4 min (13 faces) on 16 vCPUs, summing to 7.8 min.", "r²SCAN single point, 34 runs: from 14 s (16 atoms, 135 k-points) to 5.8 min (128 atoms, 21 k-points, cell with vacuum) on 16 vCPUs (AMD EPYC), summing to 53 min.", "r²SCAN single point, 10 runs: from 17 s (8 atoms, 175 k-points) to 2.4 min (8 atoms, 1,040 k-points) on 4 vCPUs (AMD EPYC), summing to 7.7 min.", "r²SCAN relaxation in a fixed cell, 12 runs (cell with vacuum): from 32 s (24 atoms, 16 k-points, 6 steps) to 4.9 min (80 atoms, 18 k-points, 7 steps) on 16 vCPUs (AMD EPYC), summing to 22 min.", "r²SCAN single point with band energies, 3 runs (64 atoms, cell with vacuum): from 1.9 min (16 k-points, bands at 16 k-points) to 2.7 min (15 k-points, bands at 17 k-points) on 16 vCPUs (AMD EPYC), summing to 6.9 min.", "r²SCAN single point with band energies, 2 runs (8 atoms, bands at 1 k-point): 7 s (75 k-points) and 9 s (5×5×5 k-mesh) on 4 vCPUs (AMD EPYC).", "HSE06 single point with band energies (8 atoms, 75 k-points, bands at 2 k-points): 17 s on 16 vCPUs (AMD EPYC).", "HSE06 single point, 5 runs (cell with vacuum): from 75 s (24 atoms, 9 k-points) to 5.0 min (48 atoms, 6 k-points) on 16 vCPUs (AMD EPYC), summing to 15 min.", "Together these used 28 vCPU-hours.", "These runs were for 8 cuts of its faces together."]}}